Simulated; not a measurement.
{"material": "amorphous SiO₂/largely crystalline HfO₂ with an oxide layer of 75% Mo and 25% Ti", "family": "dipole layers between amorphous silica and largely crystalline hafnia", "design": {"dopant": "Mo", "codopant": "Ti", "share": 25}, "added_cations_1e14_per_cm2": {"Mo": 5.44, "Ti": 1.81}, "method": "Learned potentials made this structure. NEP89 quenched the two films, and PET-MAD relaxed them, and then, with every mass set to 25 u, melted the middle of the stack at 5000 K, held it at 3200 K for 4.5 ps, cooled it to 1400 K in 9 ps and then to 100 K, and relaxed it. r²SCAN at 500 eV (PAW, Γ point, dipole correction) then relaxed it for up to 12 steps, towards 0.12 eV/Å. Atoms tagged 0 stayed where the potentials put them, and those tagged 2 moved as one body. The undoped stacks' and crystalline oxides' values were calculated beforehand in the DFT code, with the same PAW files. A threshold shift is the vacuum step of a blank, which is the same stack with a layer of HfO₂, less this stack's.", "check_against_measurements": "This method missed its check: for six elements, differences between mean shifts were 0.32 V off, where 0.25 was allowed and predicting no change gives 0.44. That supports a large change's direction, and not its size. The other quantities are unchecked. No measured shift was compared for Mo. Measured with Ti alone, in other stacks: about +0.25 V for 1 nm of its oxide (Maeng et al., Applied Physics Letters 96, 082905, 2010).", "limits": "There is no silicon channel, gate metal or fixed charge, and the layer was put at the interface by hand. The potentials have no explicit long-range electrostatics. PET-MAD's energies favour large dipoles more than r²SCAN's do, so it probably exaggerates differences between layers. The slab's free faces can set its gap. The melt's height is fixed by an assumed volume for each oxide, which the added thickness mostly repeats.", "note": "This is one small glass. Its step scatters from glass to glass by 0.6 to 1.2 V, depending on the layer, so only the mean of many is a prediction. A state's shares are as the DFT code divides it among the atoms, and another division would give other shares.", "zero_of_the_shifts": "The blank only adds HfO₂ to HfO₂, which should shift nothing, yet its vacuum step lies 0.26 ± 0.05 V from that of the stack with no layer, for an unknown cause. So the zero of these shifts is unsure by about that much, and those from the blank were mostly more negative than the measured ones.", "threshold_shift_of_all_cells_V": {"mean": -0.298, "standard_error": 0.073, "cells": 119, "mean_from_the_stack_with_no_layer": -0.015}, "r2SCAN": {"vacuum_step_hafnia_less_silica_eV": -1.644, "slab_gap_eV": 2.286, "highest_filled_state_shares": {"Si": 0.0, "O": 0.95, "Hf": 0.05, "Mo": 0.0, "Ti": 0.0}, "lowest_empty_state_shares": {"Si": 0.0, "O": 0.37, "Hf": 0.04, "Mo": 0.56, "Ti": 0.02}, "threshold_shift_V": -0.289, "largest_force_left_eV_per_angstrom": 0.105, "dopants": {"Mo": {"effective_coordination_number": 4.34, "oxygen_bond_angstrom": 1.813, "share_of_its_oxygens_on_Si": 0.12, "share_of_its_oxygens_on_Hf": 0.62}, "Ti": {"effective_coordination_number": 4.58, "oxygen_bond_angstrom": 1.91, "share_of_its_oxygens_on_Si": 0.0, "share_of_its_oxygens_on_Hf": 0.91}}, "Si_O_Si_bridges": 42, "oxygens_on_one_Si": 12, "O_O_bonds": 0}, "structure_from_the_learned_potentials": {"cell_angstrom": [10.5, 10.5, 30.0], "elements": "Si O O O O Si Si O O O Si O Si O O Si Si O Si Si O O O O O O O Si O O Si O O O O O O O Si O Si Si O O Si O Si O O O O Si O O O O Si O O O Si O O Si O O Si O O Si Si Si O Hf Hf O O O O O O O O Hf O Hf O O O O O Hf O Hf O Hf O O O O O Hf Hf O O Hf Hf O O O O O Hf Hf O O O O Hf Hf O O O O Hf Hf O O O O Hf Hf O O Hf Hf O Hf Hf O O O Hf O Mo O O O O O Ti O O O O O Mo O O O Mo O Mo O O O Ti O O O O Mo Mo O", "tags": "000001011011011100101010101100101100001101100101011011011110000110100100221222121111112221212121122121112212111222111122122112111222222112212211111111111111111111111111111111", "positions_angstrom": [[2.89, 8.423, 5.613], [7.888, 6.806, 5.961], [8.286, 2.009, 6.939], [9.665, 8.575, 5.465], [4.387, 8.602, 5.037], [4.197, 0.495, 15.106], [6.776, 9.222, 8.494], [4.018, 3.049, 9.781], [10.02, 3.732, 12.684], [8.072, 8.752, 7.63], [8.819, 8.194, 13.926], [7.62, 4.953, 12.73], [1.938, 3.24, 6.68], [7.358, 0.129, 9.037], [7.866, 6.16, 10.417], [9.294, 6.063, 9.672], [1.843, 8.073, 8.154], [3.144, 2.26, 6.2], [7.645, 6.395, 12.0], [1.388, 6.0, 6.155], [6.355, 2.05, 10.359], [4.971, 0.527, 5.448], [0.097, 9.987, 10.392], [1.742, 9.541, 5.256], [10.185, 4.938, 10.391], [8.966, 5.626, 8.149], [8.889, 7.282, 12.585], [8.572, 3.812, 13.48], [0.643, 9.047, 7.613], [0.4, 2.81, 6.376], [10.463, 1.033, 10.003], [2.182, 4.626, 5.917], [4.509, 9.106, 11.621], [6.94, 10.176, 11.512], [7.006, 9.18, 5.202], [5.868, 2.868, 5.892], [1.496, 6.551, 7.686], [10.315, 5.756, 5.857], [0.643, 8.501, 10.605], [6.215, 8.367, 9.718], [8.16, 8.385, 6.036], [7.463, 0.854, 10.471], [8.997, 1.42, 10.682], [10.125, 0.452, 5.985], [8.85, 5.644, 6.526], [1.437, 1.738, 10.268], [0.329, 9.528, 6.075], [2.022, 8.268, 9.728], [4.987, 1.571, 7.951], [4.305, 9.699, 16.164], [1.18, 8.477, 12.134], [9.874, 1.693, 6.957], [8.454, 9.735, 13.727], [3.518, 5.031, 16.451], [2.157, 7.042, 5.177], [10.225, 7.968, 14.651], [6.043, 8.798, 11.284], [1.923, 4.023, 11.041], [6.412, 7.459, 12.141], [5.635, 9.435, 7.367], [4.702, 1.822, 6.359], [6.578, 3.609, 8.253], [3.113, 8.473, 7.23], [0.541, 4.575, 11.724], [7.598, 7.5, 14.848], [1.97, 3.516, 8.265], [2.358, 3.062, 9.804], [10.328, 1.296, 8.442], [8.047, 4.34, 6.062], [5.479, 2.625, 9.108], [7.188, 3.207, 6.784], [5.518, 9.542, 5.754], [3.611, 2.184, 23.135], [0.11, 0.714, 24.528], [5.383, 7.886, 19.469], [7.106, 2.184, 23.139], [5.356, 4.671, 24.905], [5.362, 7.112, 24.956], [5.278, 8.953, 21.233], [5.362, 9.921, 24.901], [7.33, 9.715, 16.29], [8.596, 4.23, 15.053], [3.858, 6.838, 20.228], [3.628, 10.423, 20.842], [0.394, 2.22, 15.428], [0.108, 4.808, 20.858], [0.108, 4.712, 22.948], [0.105, 7.435, 23.142], [0.116, 9.963, 22.944], [1.883, 9.136, 16.788], [1.863, 9.918, 24.899], [2.972, 9.12, 12.797], [3.608, 4.712, 22.949], [3.544, 4.987, 20.889], [0.109, 2.186, 23.142], [7.455, 3.642, 16.638], [1.997, 8.829, 21.236], [3.609, 7.433, 23.145], [8.857, 4.671, 24.903], [8.534, 7.513, 17.618], [7.113, 7.431, 23.136], [8.553, 7.577, 19.737], [1.225, 6.827, 14.274], [8.798, 8.864, 21.317], [1.863, 1.86, 24.951], [3.612, 0.714, 24.526], [2.032, 2.521, 19.271], [8.855, 7.116, 24.963], [2.916, 7.782, 14.159], [8.874, 3.446, 21.258], [7.119, 1.709, 19.679], [3.615, 9.958, 22.944], [7.109, 5.965, 24.532], [8.857, 3.301, 23.43], [5.12, 3.694, 20.997], [6.791, 6.64, 19.768], [0.187, 8.442, 19.508], [1.68, 6.131, 21.128], [7.108, 0.716, 24.53], [8.858, 8.551, 23.427], [5.628, 7.819, 17.371], [1.856, 4.668, 24.904], [8.863, 9.924, 24.896], [8.431, 3.682, 18.429], [7.599, 0.784, 14.59], [1.858, 8.549, 23.427], [5.326, 0.966, 21.081], [5.886, 3.222, 18.042], [7.088, 9.221, 19.346], [5.357, 1.864, 24.958], [5.358, 3.303, 23.43], [5.362, 8.549, 23.429], [1.853, 7.11, 24.957], [7.109, 9.961, 22.947], [0.104, 5.964, 24.533], [7.117, 10.437, 20.906], [2.011, 3.538, 21.265], [1.86, 3.302, 23.428], [3.606, 5.963, 24.535], [8.328, 1.785, 16.25], [8.857, 1.864, 24.957], [7.11, 4.709, 22.948], [0.166, 9.993, 20.845], [3.609, 9.402, 18.988], [8.855, 2.446, 19.691], [3.805, 1.475, 19.189], [1.489, 0.949, 17.804], [10.079, 7.47, 9.958], [0.639, 5.705, 18.911], [1.056, 5.753, 12.688], [5.37, 2.508, 19.578], [10.107, 10.213, 15.997], [1.35, 3.554, 17.53], [1.715, 0.816, 20.591], [7.955, 2.304, 13.403], [2.573, 6.907, 18.128], [7.202, 8.017, 16.575], [3.12, 4.263, 19.056], [9.574, 1.191, 18.524], [6.536, 5.597, 16.465], [5.073, 4.981, 15.559], [9.245, 6.143, 20.806], [2.977, 10.249, 17.382], [5.784, 3.357, 15.332], [3.423, 1.363, 16.25], [1.038, 5.783, 15.988], [1.812, 7.394, 19.804], [5.658, 0.753, 14.517], [0.149, 3.118, 19.675], [3.184, 0.215, 13.873], [9.063, 0.819, 20.936], [1.821, 5.285, 17.52], [10.292, 1.239, 16.666], [4.872, 5.739, 14.07]]}, "structure_after_r2SCAN": {"cell_angstrom": [10.5, 10.5, 30.0], "elements": "Si O O O O Si Si O O O Si O Si O O Si Si O Si Si O O O O O O O Si O O Si O O O O O O O Si O Si Si O O Si O Si O O O O Si O O O O Si O O O Si O O Si O O Si O O Si Si Si O Hf Hf O O O O O O O O Hf O Hf O O O O O Hf O Hf O Hf O O O O O Hf Hf O O Hf Hf O O O O O Hf Hf O O O O Hf Hf O O O O Hf Hf O O O O Hf Hf O O Hf Hf O Hf Hf O O O Hf O Mo O O O O O Ti O O O O O Mo O O O Mo O Mo O O O Ti O O O O Mo Mo O", "tags": "000001011011011100101010101100101100001101100101011011011110000110100100221222121111112221212121122121112212111222111122122112111222222112212211111111111111111111111111111111", "positions_angstrom": [[2.89, 8.423, 5.613], [7.888, 6.806, 5.961], [8.286, 2.009, 6.939], [9.665, 8.575, 5.465], [4.387, 8.602, 5.037], [4.517, 0.725, 15.074], [6.776, 9.222, 8.494], [4.043, 3.049, 9.766], [10.252, 3.877, 12.714], [8.072, 8.752, 7.63], [9.022, 8.477, 13.883], [7.888, 5.177, 12.852], [1.938, 3.24, 6.68], [7.362, 0.134, 9.028], [7.984, 6.234, 10.472], [9.368, 6.096, 9.655], [1.843, 8.073, 8.154], [3.144, 2.26, 6.2], [7.811, 6.568, 12.042], [1.388, 6.0, 6.155], [6.364, 2.045, 10.354], [4.971, 0.527, 5.448], [0.122, 10.026, 10.384], [1.742, 9.541, 5.256], [10.288, 4.981, 10.365], [8.966, 5.626, 8.149], [9.016, 7.568, 12.537], [8.862, 4.048, 13.572], [0.643, 9.047, 7.613], [0.4, 2.81, 6.376], [10.473, 1.071, 10.004], [2.182, 4.626, 5.917], [4.567, 9.159, 11.61], [7.005, 10.192, 11.51], [7.006, 9.18, 5.202], [5.868, 2.868, 5.892], [1.496, 6.551, 7.686], [10.315, 5.756, 5.857], [0.703, 8.555, 10.614], [6.236, 8.37, 9.728], [8.16, 8.385, 6.036], [7.488, 0.866, 10.456], [9.008, 1.455, 10.678], [10.125, 0.452, 5.985], [8.85, 5.644, 6.526], [1.435, 1.799, 10.288], [0.329, 9.528, 6.075], [2.066, 8.31, 9.721], [4.987, 1.571, 7.951], [4.562, 9.918, 16.119], [1.264, 8.619, 12.146], [9.874, 1.693, 6.957], [8.734, 10.035, 13.703], [3.963, 5.434, 16.586], [2.157, 7.042, 5.177], [10.409, 8.176, 14.627], [6.103, 8.831, 11.287], [2.047, 4.097, 11.016], [6.513, 7.539, 12.175], [5.635, 9.435, 7.367], [4.702, 1.822, 6.359], [6.578, 3.609, 8.253], [3.113, 8.473, 7.23], [0.698, 4.707, 11.688], [7.815, 7.829, 14.839], [1.97, 3.516, 8.265], [2.392, 3.089, 9.794], [10.328, 1.296, 8.442], [8.047, 4.34, 6.062], [5.496, 2.622, 9.1], [7.188, 3.207, 6.784], [5.518, 9.542, 5.754], [4.072, 2.673, 23.187], [0.571, 1.203, 24.58], [5.841, 8.336, 19.538], [7.567, 2.672, 23.191], [5.816, 5.16, 24.957], [5.822, 7.601, 25.008], [5.742, 9.434, 21.28], [5.823, 10.41, 24.953], [7.74, 9.992, 16.345], [9.003, 4.536, 15.115], [4.332, 7.297, 20.311], [4.073, 10.893, 20.891], [0.736, 2.669, 15.606], [0.569, 5.264, 20.899], [0.568, 5.201, 23.0], [0.566, 7.924, 23.194], [0.576, 10.452, 22.996], [2.154, 9.466, 16.871], [2.324, 10.407, 24.951], [3.056, 9.405, 12.756], [4.068, 5.201, 23.001], [3.99, 5.447, 20.941], [0.569, 2.675, 23.194], [7.885, 3.98, 16.72], [2.441, 9.307, 21.289], [4.069, 7.922, 23.197], [9.317, 5.16, 24.955], [8.944, 7.817, 17.643], [7.574, 7.92, 23.188], [9.005, 8.021, 19.773], [1.403, 7.058, 14.164], [9.257, 9.332, 21.35], [2.323, 2.348, 25.003], [4.072, 1.202, 24.578], [2.501, 2.962, 19.303], [9.315, 7.605, 25.014], [3.065, 8.06, 14.097], [9.329, 3.917, 21.298], [7.585, 2.159, 19.762], [4.075, 10.447, 22.996], [7.57, 6.454, 24.584], [9.318, 3.79, 23.482], [5.584, 4.162, 21.09], [7.242, 7.097, 19.863], [0.642, 8.892, 19.549], [2.136, 6.595, 21.157], [7.568, 1.205, 24.582], [9.319, 9.04, 23.479], [6.022, 8.166, 17.449], [2.317, 5.157, 24.956], [9.323, 10.413, 24.947], [8.924, 4.035, 18.458], [7.94, 1.024, 14.731], [2.319, 9.038, 23.479], [5.785, 1.427, 21.16], [6.337, 3.656, 18.137], [7.545, 9.675, 19.392], [5.817, 2.353, 25.01], [5.818, 3.792, 23.482], [5.822, 9.038, 23.48], [2.313, 7.599, 25.009], [7.57, 10.45, 22.999], [0.564, 6.453, 24.585], [7.564, 10.887, 20.96], [2.45, 4.011, 21.325], [2.32, 3.79, 23.48], [4.066, 6.452, 24.587], [8.678, 2.092, 16.37], [9.317, 2.353, 25.009], [7.57, 5.198, 23.0], [0.625, 10.446, 20.886], [4.016, 9.854, 19.024], [9.346, 2.851, 19.782], [4.268, 1.951, 19.302], [1.913, 1.323, 17.85], [10.164, 7.502, 9.947], [1.066, 6.117, 18.93], [1.209, 5.939, 12.589], [5.832, 2.965, 19.695], [10.496, 10.607, 15.942], [1.856, 3.976, 17.559], [2.16, 1.278, 20.638], [8.224, 2.56, 13.567], [3.013, 7.338, 18.191], [7.583, 8.283, 16.615], [3.575, 4.704, 19.135], [10.036, 1.515, 18.636], [6.967, 5.972, 16.502], [5.479, 5.329, 15.642], [9.722, 6.613, 20.851], [3.31, 10.552, 17.38], [6.178, 3.699, 15.444], [3.761, 1.622, 16.208], [1.471, 6.198, 15.998], [2.262, 7.85, 19.832], [6.006, 1.004, 14.586], [0.612, 3.551, 19.714], [3.529, 0.465, 13.819], [9.521, 1.298, 21.042], [2.246, 5.717, 17.544], [10.657, 1.576, 16.754], [5.205, 6.04, 14.143]]}, "run_times": ["melt and quench of 2 cells with the learned potential PET-MAD, 64 runs (174 atoms): 2,381 to 6,620 s each on 4 vCPUs (AMD EPYC, Intel Xeon).", "r²SCAN relaxation, 127 runs (174 atoms): 99 to 1,526 s each on 16 vCPUs (AMD EPYC, Intel Xeon).", "HSE06 single point, 4 runs (174 atoms): 614 to 946 s each on 16 vCPUs (AMD EPYC, Intel Xeon)."]}